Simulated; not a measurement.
{"formula": "Ba6Se3SCl2", "space_group": "C2/m", "property": "optical response and colour of a metal", "method": {"name": "r²SCAN+rVV10", "program": "dft", "known_error": "In our tests on 21 metals, its reflectance near 633 nm missed the measured one by 4 percentage points in the median, but by 19 to 28 in copper, TiN and AuAl₂, and in an earlier test by 38 in VN."}, "notes": ["The spectrum is that of independent particles, without local fields or spin–orbit coupling. The free electrons' damping isn't calculated, but taken as 0.1 eV. The transitions between bands are smeared by 0.1 eV, and their lifetimes, which would smooth peaks and dips, are left out.", "A reflectance is a flat surface's at normal incidence, and the colour is that of its mirror reflection in daylight. They and ε are means over polarisations. The film is free-standing and has that mean ε, and the sunlight is AM1.5G. The sphere is far smaller than the wavelength, and a value for a range is a mean over photon energy. The dip is the lowest clear local minimum from 390 to 750 nm, and its place is only rough.", "The lowest plasmon is taken as the first energy at which ε₁ rises through zero with an ε₂ under 2, or under 5 if that zero is sharp. The strongest peak of energy loss can lie far higher."], "values": {"unscreened_plasma_energy_of_free_electrons_eV": 3.3, "polarisation_of_plasmon_and_onset": "none, as they are those of the mean ε", "lowest_plasmon_eV": 1.63, "interband_onset_eV": null, "width_of_clear_window_above_plasmon_eV": 1.97, "reflectance_percent": {"450 nm": 9, "550 nm": 4, "633 nm": 1, "650 nm": 1}, "permittivity_at_633_nm": {"ε1": 1.4, "ε2": 0.26}, "dip_in_reflectance": {"wavelength_nm": 670, "reflectance_percent": 1}, "interband_ε2": {"0.5 eV": 0.74, "0.75 eV": 0.34, "1 eV": 0.24, "1.25 eV": 0.16, "1.5 eV": 0.12, "2 eV": 0.12, "3 eV": 0.13, "5 eV": 3.4}, "colour_CIELAB": {"L*": 24, "a*": -5, "b*": -19, "C*": 20}, "sunlight_absorbed_by_an_opaque_piece_percent": 61, "daylight_through_a_10_nm_film_percent": 97, "width_of_hyperbolic_range_eV": 0.0, "absorption_of_a_small_sphere_in_water_um2_per_um3": {"400 to 700 nm": 1.6, "700 to 1350 nm": 34}, "mean_interband_ε2_from_800_to_2500_nm": 0.27}, "structure": {"cell": {"a": 7.943, "b": 13.771, "c": 7.85, "beta": 109.67}, "sites": [["Ba", "4i", 0.2598, 0, 0.7514], ["Ba", "8j", 0.2457, 0.3378, 0.7506], ["Se", "2a", 0, 0, 0], ["Se", "4g", 0, 0.3309, 0], ["S", "2d", 0, 0.5, 0.5], ["Cl", "4h", 0, 0.1662, 0.5]], "relaxed_in": "r²SCAN+rVV10", "starting_structure": "a calculated one from the Alexandria database"}, "ground_state": {"method": "r²SCAN+rVV10", "program": "dft", "energy_above_hull_meV_per_atom": 9, "magnetic_order": "none"}, "notes_on_the_results": {"notes": ["With the transitions between bands, the lowest plasmon lies at 1.63 eV, where the mean ε₁ rises through zero and ε₂, with the free electrons' part, is 0.38.", "Up to 8 eV, the mean ε₂ of the transitions between bands has a local peak of 5.8 at 7.0 eV. It is already over 1 at 0.3 eV, the lowest energy that is looked at, so no onset is given. But it falls under 1 higher up. Counting only energies below 5 eV, it stays there longest from 0.45 eV, and that stretch ends at 3.60 eV. It stays under 1 from the plasmon up to 3.60 eV, which is a clear window of 1.97 eV.", "Between 0.5 and 5 eV, a small sphere of it in water absorbs with its most prominent peak at 1.23 eV, where its cross-section for each volume is 173 μm² per μm³ and ε is −3.5 + 0.70i. The sphere's plasmon needs ε₁ near −3.5 and a small ε₂.", "From 7.66 eV to 7.84 eV, ε₁ is negative for one polarisation and positive for another, and that is the widest of several such stretches. But to count as hyperbolic it has to be larger in size than ε₂ in both, and no such range is 0.05 eV wide. Within that stretch it comes nearest at 7.73 eV, where ε is −0.23 + 5.0i along b and 0.21 + 4.3i nearly perpendicular to the ab plane."]}, "run_times": {"this_property": ["r²SCAN+rVV10 single point with independent-particle optics (12 atoms, 180 k-points, 204 bands, k·p interpolation between the k-points): 1.8 min on 16 vCPUs (Intel Xeon)."]}}